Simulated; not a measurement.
{"formula": "RbKSnCl4", "space_group": "I4mm", "property": "refractive index and optical absorption", "method": {"name": "r²SCAN+rVV10 by independent particles, moved to HSE06's gap, without excitons, local fields, phonons or spin–orbit coupling", "program": "dft", "known_error": "In our tests on 54 crystals with direct gaps over 1.2 eV, it missed the refractive index measured below the gap by 3% on average, while Abbe numbers were about a quarter too high, and absorption near the edge was often only half the measured."}, "notes": ["The onsets share the error of HSE06's gap. In our tests on 31 oxides and halides of Zn, Cd, Ga, In, Ge, Sn or Sb, HSE06's gap was nearly always narrower than the measured one, by 0.55 eV on average.", "If this is a halide perovskite, its gap with the coupling is far too narrow: in our tests by 0.5 eV with germanium, and in static cubic cells by 1.1 to 2.1 with tin and 1.5 with lead.", "Coordinates of k are in the reciprocal axes of the conventional cell.", "The remaining notes are on the crystal's structure and ground state.", "The gap of a halide in r²SCAN+rVV10 is typically 25 to 35% too narrow, by our tests.", "With spin–orbit coupling a gap in r²SCAN+rVV10 is usually too narrow, so it needn't be nearer the real one than the gap without."], "caution": "Some of these results are doubtful; see the notes after them.", "values": {"refractive_index_at_long_wavelengths": 1.92, "electronic_permittivity": 3.7, "refractive_index_at_589_nm": 2.45, "refractive_index_at_589_nm_by_polarisation": {"across c": 2.72, "along c": 1.84}, "birefringence_at_long_wavelengths": 0.22, "birefringence_at_589_nm": 0.885, "abbe_number": null, "onset_of_direct_absorption_at_1_per_μm_eV": 2.02, "onset_above_band_gap_eV": 0.0, "onset_of_direct_absorption_at_10_per_μm_eV": 2.12, "direct_absorption_at_589_nm_per_μm": 9.3, "efficiency_of_an_ideal_solar_cell_0.5_μm_thick_by_direct_absorption_percent": 22.3}, "structure": {"cell": {"a": 5.456, "c": 16.166}, "sites": [["Rb", "2a", 0, 0, 0], ["K", "2a", 0, 0, 0.2747], ["Sn", "2a", 0, 0, 0.6386], ["Cl", "2a", 0, 0, 0.4609], ["Cl", "2a", 0, 0, 0.8056], ["Cl", "4b", 0, 0.5, 0.1452]], "relaxed_in": "r²SCAN+rVV10", "starting_structure": "a calculated one from the Alexandria database"}, "ground_state": {"method": "r²SCAN+rVV10", "program": "dft", "energy_above_hull_meV_per_atom": 93, "magnetic_order": "none"}, "notes_on_the_results": {"notes": ["Every transition is moved up by 0.39 eV, which makes the least direct gap 2.02 eV, as in HSE06. That is also its band gap.", "The transition across r²SCAN+rVV10's least direct gap, at the zone-boundary point k = (0.5, 0.5, 0), is allowed: its Kane energy 2|p|²/m is 3.65 eV, as a mean over polarisations (5.5 across c and 0.00 along c). Another strong transition lies only 0.08 eV higher, and isn't counted.", "Some polarisation reaches 1 per μm at 2.02 eV, and at 3.31 eV all of them do, a spread of 1.29 eV. By axis, it is first reached at 2.02 eV across c and 3.31 eV along c.", "Up to 9 eV, the mean ε₂, smoothed by 0.1 eV, has 5 peaks, of which the lowest in energy and the most prominent are 2.1 at 2.3 eV, 2.8 at 3.8 eV, 3.0 at 6.5 eV and 2.4 at 8.5 eV.", "Light of 589 nm lies above the direct gap, so the index there is the real part of a complex one, which we haven't tested and which can change fast with the wavelength. The mean index doesn't rise from 656 nm to 486, where it is 2.21 and 1.99, so it has no Abbe number.", "Sunlight (AM1.5G) offers 14.1 mA/cm² above the band gap of 2.02 eV, of which a film 500 nm thick on a mirror, with no reflection at its front, absorbs 14.1. With only the radiative loss of a perfect absorber with that gap, a film's efficiency would be 22.3%.", "Spin–orbit coupling, which is left out, narrows the least direct gap by 0.19 eV, and may move the onsets by as much. The absorption at 589 nm could then be much stronger."]}, "run_times": {"this_property": ["HSE06 single point with band energies (7 atoms, 75 k-points, bands at 2 k-points): 22 s on 16 vCPUs (Intel Xeon).", "r²SCAN+rVV10 single point with independent-particle optics (7 atoms, 75 k-points, 72 bands, k·p interpolation between the k-points): 41 s on 4 vCPUs (Intel Xeon).", "r²SCAN+rVV10 single point with independent-particle optics (7 atoms, 75 k-points, 1 k-point for the optics, 15 empty bands): 34 s on 4 vCPUs (Intel Xeon).", "Together these used 11 vCPU-minutes."]}}